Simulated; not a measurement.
{"formula": "KNpS3", "space_group": "Pm-3m", "property": "optical response and colour of a metal", "method": {"name": "r²SCAN+rVV10", "program": "dft", "known_error": "In our tests on 21 metals, its reflectance near 633 nm missed the measured one by 4 percentage points in the median, but by 19 to 28 in copper, TiN and AuAl₂, and in an earlier test by 38 in VN."}, "notes": ["The spectrum is that of independent particles, without local fields or spin–orbit coupling. The free electrons' damping isn't calculated, but taken as 0.1 eV. The transitions between bands are smeared by 0.1 eV, and their lifetimes, which would smooth peaks and dips, are left out.", "A reflectance is a flat surface's at normal incidence, and the colour is that of its mirror reflection in daylight. They and ε are means over polarisations. The film is free-standing and has that mean ε, and the sunlight is AM1.5G. The sphere is far smaller than the wavelength, and a value for a range is a mean over photon energy. The dip is the lowest clear local minimum from 390 to 750 nm, and its place is only rough.", "These are the figures of the magnetic order that is given, and can change much with that order. The plasma energy and colour can be far off if the moments are false. Correlation, which makes the electrons of a narrow f band heavier, is left out, so the real plasma energies are probably lower. Its magnetic order, with its orbitals, has less symmetry than the structure, and so adds to any difference between polarisations. Domains, or warmth, would average that part out. r²SCAN+rVV10 misplaces the f levels of Np, so the transitions from or to them are unreliable.", "The lowest plasmon is taken as the first energy at which ε₁ rises through zero with an ε₂ under 2, or under 5 if that zero is sharp. The strongest peak of energy loss can lie far higher. Over 8 eV ε₁ often grazes zero, so the plasmon can be many eV wide, and another zero could have counted. Its energy hasn't been tested against measurement.", "The remaining notes are on the crystal's structure and ground state.", "A partly filled 5f shell has several states in r²SCAN, and a calculation can end in one that is up to 0.1 eV per atom above the lowest, with another gap and another ranking of the magnetic orders.", "The ground state's moments on neptunium are the spins alone, without the orbital moments that spin–orbit coupling brings. The real moments on neptunium, and their order, may be quite different, or they may vanish.", "r²SCAN puts the filled 5f levels of neptunium too high and the empty ones too low, which can close a gap, and then makes its magnetic order unreliable.", "r²SCAN+rVV10 can give a metal moments that are too large, or that the real one lacks, and can choose the wrong order."], "values": {"unscreened_plasma_energy_of_free_electrons_eV": 2.01, "polarisation_of_plasmon_and_onset": "in the direction in which the crystal conducts best", "lowest_plasmon_eV": 12.12, "interband_onset_eV": null, "reflectance_percent": {"450 nm": 26, "550 nm": 23, "633 nm": 25, "650 nm": 26}, "permittivity_at_633_nm": {"ε1": 4.4, "ε2": 5.2}, "dip_in_reflectance": {"wavelength_nm": 520, "reflectance_percent": 22}, "interband_ε2": {"0.5 eV": 10, "0.75 eV": 9.7, "1 eV": 4.8, "1.25 eV": 3.8, "1.5 eV": 4.6, "2 eV": 5.1, "3 eV": 6.9, "5 eV": 3.4}, "colour_CIELAB": {"L*": 56, "a*": 5, "b*": -4, "C*": 6}, "sunlight_absorbed_by_an_opaque_piece_percent": 71, "daylight_through_a_10_nm_film_percent": 61, "width_of_hyperbolic_range_eV": null, "absorption_of_a_small_sphere_in_water_um2_per_um3": {"400 to 700 nm": 14, "700 to 1350 nm": 9.4}, "mean_interband_ε2_from_800_to_2500_nm": 6.5}, "structure": {"cell": {"a": 5.15}, "sites": [["K", "1a", 0, 0, 0], ["Np", "1b", 0.5, 0.5, 0.5], ["S", "3c", 0, 0.5, 0.5]], "relaxed_in": "r²SCAN+rVV10", "starting_structure": "a calculated one from the Alexandria database"}, "ground_state": {"method": "r²SCAN+rVV10", "program": "dft", "energy_above_hull_meV_per_atom": 186, "magnetic_order": "ferromagnetic"}, "notes_on_the_results": {"notes": ["The free electrons' plasma energy is 2.01 eV (2.3 along c, 2.3 along b and 1.3 along a). The plasmon is given for light polarised in the direction in which the crystal conducts best. That polarisation's ε₁ first rises through zero at 1.06 eV, but with an ε₂ of 5.0 that is too damped to count as a plasmon. With such a loss a zero counts only if its width is under a fifth of its energy, and this one's width is 0.50 eV. The lowest zero that is sharp, or has little loss, is the plasmon at 12.12 eV.", "Up to 8 eV, the mean ε₂ of the transitions between bands has local peaks of 5.7 at 1.8 eV and 6.9 at 3.1 eV. For light polarised in the direction in which the crystal conducts best, the ε₂ of the transitions between bands is already over 1 at 0.3 eV, the lowest energy that is looked at, so no onset is given. A clear window, in which it stays under 1 just above the plasmon, is looked for only where the plasmon lies under 5 eV.", "Between 0.5 and 5 eV, a small sphere of it in water absorbs with its most prominent peak at 4.60 eV, where its cross-section for each volume is 56 μm² per μm³ and ε is 0.61 + 5.2i for the polarisation that absorbs most. The sphere's plasmon needs ε₁ near −3.5 and a small ε₂.", "From 0.40 eV to 0.48 eV the crystal is hyperbolic: ε₁ is negative for one polarisation and positive for another, and in both larger in size than ε₂. The loss matters least at 0.42 eV, where ε is −27 + 23i along b and 6.7 + 5.5i along a. Its lower end is set by the positive ε₁, and just beyond it ε is 5.0 + 5.4i along a. Its upper end is set by the negative ε₁, and just beyond it ε is −16 + 17i along b.", "The order of its spins splits polarisations that the structure makes alike, so its contrast between polarisations and any hyperbolic range may owe something to that order, and aren't given as values."]}, "run_times": {"this_property": ["r²SCAN+rVV10 single point with independent-particle optics (5 atoms, 640 k-points, 50 empty bands, k·p interpolation between the k-points, spin-polarised): 21 min on 4 vCPUs (Intel Xeon)."]}}